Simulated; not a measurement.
{"formula": "Sn4BiSb2", "space_group": "R-3m", "property": "relaxed structure and formation energy", "method": {"name": "r²SCAN+rVV10", "program": "dft"}, "notes": ["A learned potential took the relaxation's first steps, and DFT finished it. No distortion of lower symmetry was looked for, except any that an order of spins or orbitals brings, so the crystal may be unstable against one.", "The hull is built from a list of measured and predicted phases of these elements, in the same method. Most of those were relaxed by a learned potential and then loosely by DFT, which in a few left the potential's cell as it was.", "Without spin–orbit coupling, which lowers free atoms of Tl, Pb, Bi and Po, the cohesive energy is too high.", "The states at the Fermi level are averaged over about 0.1 eV.", "A label such as Sn1 counts that element's sites, in the structure's order.", "Our list of phases has no other structure of this formula, so none was compared."], "values": {"formation_energy_eV_per_atom": 0.027, "energy_above_hull_meV_per_atom": null, "cohesive_energy_eV_per_atom": 3.12, "band_gap_eV": 0.0, "states_at_fermi_level_per_eV_per_atom": 0.33, "unenhanced_sommerfeld_coefficient_mJ_per_K2_per_mol_of_atoms": 0.78, "density_g_per_cm3": 7.43, "volume_Å3_per_atom": 29.6, "magnetic_order": "none", "formation_energy_with_spin_orbit_eV_per_atom": 0.032, "band_gap_with_spin_orbit_eV": 0.0, "states_at_fermi_level_with_spin_orbit_per_eV_per_atom": 0.36, "dimensions_of_bonding": 3, "is_polar": false, "nearest_neighbours_Å": {"Sn–Sb": 2.98, "Sn–Bi": 3.11}, "neighbours": {"Sn1": "3 Sb at 2.98 Å and 3 Sn at 3.22 Å", "Sn2": "3 Bi at 3.11 Å and 3 Sb at 3.14 Å", "Bi": "6 Sn at 3.11 Å [octahedron]", "Sb": "6 Sn (3 at 2.98 and 3 at 3.14 Å) [octahedron, angles 88 to 94°]"}, "lowest_mixture_of_other_formulas": null, "energy_above_that_mixture_meV_per_atom": null}, "structure": {"cell": {"a": 4.36, "c": 37.754}, "sites": [["Sn", "6c", 0, 0, 0.14], ["Sn", "6c", 0, 0, 0.2849], ["Bi", "3a", 0, 0, 0], ["Sb", "6c", 0, 0, 0.4313]], "relaxed_in": "r²SCAN+rVV10", "before_relaxation": {"source": "a calculated one from the Open Quantum Materials Database", "space_group": "R-3m", "cell": {"a": 4.42, "c": 37.978}, "sites": [["Sn", "6c", 0, 0, 0.1399], ["Sn", "6c", 0, 0, 0.2852], ["Bi", "3a", 0, 0, 0], ["Sb", "6c", 0, 0, 0.4312]]}}, "notes_on_the_results": {"notes": ["The values with spin–orbit coupling rest on a further run, with no atom moved. All the others leave it out. The coupling's change in the states at the Fermi level is only rough, above all near a band's edge, since its tetrahedra aren't corrected for the bands' curvature.", "The formation energy is relative to grey Sn, rhombohedral Bi and rhombohedral Sb.", "No moments survive from a start with parallel spins."], "on_the_method": {"known_error": "On compounds with a large volume per atom in our tests, it missed measured formation enthalpies by 0.06 eV per atom and volumes by 1.7% on average. Its competing phases and elements may have used any of our builds. Put on one zero, their energies agreed within 0.13 meV per atom in nine of ten, but about one magnetic run in fifty ended in another state."}}, "run_times": {"relaxation_and_ground_state": ["The learned potential PET-MAD, first guess at the structure, which DFT may not use (7 atoms): 11 s on 4 vCPUs (AMD EPYC).", "r²SCAN+rVV10 single point, 4 runs (7 atoms): from 9 s (169 k-points, light settings) to 16 s (432 k-points) on 4 vCPUs (AMD EPYC), summing to 48 s.", "r²SCAN+rVV10 relaxation (7 atoms, 196 k-points, 6 steps): 8 s on 16 vCPUs (AMD EPYC).", "r²SCAN+rVV10 single point with band energies (7 atoms, 338 k-points, bands at 111 k-points): 8 s on 16 vCPUs (AMD EPYC).", "r²SCAN+rVV10 single point with density of states (7 atoms, 100 k-points, 800-point k-mesh for the density of states): 21 s on 4 vCPUs (AMD EPYC).", "r²SCAN+rVV10+SOC single point with density of states (7 atoms, 100 k-points, 800-point k-mesh for the density of states): 16 s on 16 vCPUs (AMD EPYC).", "Together these used 14 vCPU-minutes."]}}